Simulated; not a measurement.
{"formula": "Mn2NiIr9", "space_group": "P4/mmm", "property": "magnetic ground state among collinear orders", "method": {"name": "r²SCAN", "program": "dft", "known_error": "On metals of V to Ni other than oxides and halides in our tests, it told rightly whether a magnet has a net moment or is an antiferromagnet in 82 of 96, made strong magnets' net moments 14% too large on average, and gave moments to 13 of 22 that have no magnetic order. Its competing phases and elements may have used any of our builds. Put on one zero, their energies agreed within 0.13 meV per atom in nine of ten, but about one magnetic run in fifty ended in another state."}, "notes": ["The moments are spins alone, and a site's is that within a sphere whose radius is about 0.4 of its atom's shortest bond.", "A label such as Ir1 counts that element's sites, in the structure's order.", "The values with spin–orbit coupling rest on a further run, with no atom moved and the spins started along c. All the others leave it out.", "Plain r²SCAN's moments in the antiferromagnetic metals that we tested were about right where the measured ones are large, but 1 to 2 μB too high where those are about 2 μB or less. Plain r²SCAN also gives moments, small or large, to many metals that have no magnetic order."], "caution": "Some of these results are doubtful; see the notes after them.", "structure": {"cell": {"a": 3.807, "c": 11.409}, "sites": [["Mn", "2g", 0, 0, 0.3301], ["Ni", "1a", 0, 0, 0], ["Ir", "1c", 0.5, 0.5, 0], ["Ir", "2e", 0, 0.5, 0.5], ["Ir", "2h", 0.5, 0.5, 0.3334], ["Ir", "4i", 0, 0.5, 0.1649]], "relaxed_in": "r²SCAN", "starting_structure": "a calculated one from the Alexandria database"}, "values": {"magnetic_order": "antiferromagnetic", "kind_of_order_is_decided_in_this_method": true, "net_moment_μB_per_formula_unit": 0.0, "site_moments_μB": {"Mn": [3.35, -3.35], "Ni": [0.95, -0.95], "Ir1": [0.48, -0.48], "Ir3": [0.14, -0.14], "Ir4": [0.39, -0.39]}, "with_spin_orbit": {"sizes_of_spin_moments_μB": {"Mn": 3.36, "Ni": 0.88, "Ir": {"from": 0.0, "to": 0.4}}}, "without_it_on_the_same_k_points": {"sizes_of_spin_moments_μB": {"Mn": 3.37, "Ni": 0.94, "Ir": {"from": 0.0, "to": 0.46}}}, "list_of_orders": [{"order": "the ground state's order (spins opposed in none of the Mn–Mn pairs at 3.81 Å, all at 3.86 Å and none at 7.54 Å)", "energy_meV_per_magnetic_atom": -35}, {"order": "parallel spins on Mn with Ni opposed", "energy_meV_per_magnetic_atom": 0}, {"order": "spins opposed in none of the Mn–Mn pairs at 3.81 Å, all at 3.86 Å and all at 7.54 Å", "energy_meV_per_magnetic_atom": 7.4}, {"order": "spins opposed in all of the Mn–Mn pairs at 3.81 Å, none at 3.86 Å and none at 7.54 Å", "energy_meV_per_magnetic_atom": 17.4}]}, "ground_state": {"method": "r²SCAN", "program": "dft", "energy_above_hull_meV_per_atom": 47}, "notes_on_the_results": {"notes": ["By their coarse meshes of k-points, the list's energies can be several meV off.", "Spins are opposed in all of the Mn–Ni pairs at 3.77 Å and in none of the Mn–Mn pairs at 3.81 Å. The spins form alternating (001) layers, 3.9 Å apart.", "This is the lowest state found from 13 collinear starts. The list's distances and energies, per Mn or Ni atom, are from rougher runs with fewer k-points, on the structure relaxed from parallel spins. With the two compared states relaxed and with the full k-points, this state lies 40 meV per Mn or Ni atom below the state whose large Mn spins are parallel. The list leaves out further states, from +23 up."]}}